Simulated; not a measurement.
{"guest": "N", "face": "Co(0001)", "about": "N on the face and between the atoms under it. That bears on whether it gathers at the face of a growing film of Co, or is buried in it.", "coverage": "1 N atom in the cell, or 2.1 on each nm²", "method": "Plane-wave PAW DFT in VASP 6.6.1, with its usual datasets at 450 eV. rev-vdW-DF2 made the structures, from the proposals of the learned potential PET-MAD. RPBE, BEEF-vdW and r²SCAN+rVV10 are single points on those, with all lengths scaled to each one's own lattice. The face is an ideal one, in a small cell with no other defect, and energies are electronic unless they say otherwise. The slab is Co54, 10.0 Å thick with its lowest 18 atoms held, in a cell of 0.48 nm² by 23.5 Å. Its k-mesh is 3×3 for structures and 5×5 for energies, which are extrapolated from a Gaussian smearing of 0.2 eV, and have a dipole correction. The slab is a ferromagnet in every run, and rev-vdW-DF2's nonlocal term has its form for spin. Against rev-vdW-DF2's, lengths are +1.7% in RPBE, +1.2% in BEEF-vdW, -0.2% in r²SCAN+rVV10. A depth is measured from the surface that a ball of radius 4 Å traces as it rolls over the film's nuclei. An atom is on the face where that is negative, shallow down to 2.15 Å, and deep from there to 4.3 Å.", "search": "PET-MAD relaxed 59 starts of the atom, on the face and under it, and found 9 minima that leave the other atoms on their sites. DFT relaxed the lowest few of each zone. A zone's state is the lowest that ended there. Any structure in which whole planes of the film had slid was set aside, even if lower, since these values are for the unfaulted film. PET-MAD then tried 15 bands between near minima, and 48 pushes of the atom. A top is the highest saddle that DFT converged on the lowest route that was found between two states, and was followed down on both sides. A route may begin at any site on the face whose depth is less than −0.8 Å, since moves along the face are taken to be easier. A lower state or route may exist, and a hop this near the face needn't have the bulk's barrier.", "known_errors": ["Our check against measurements, mostly quoted ones, had only lone atoms in pure metals, with no halogen and only two on a lattice site. It added the interstitials' zero-point energies. For the deepest H's energy against the enthalpy of solution in the bulk, in 14 cases (H), rev-vdW-DF2 was off by a mean 0.11 eV (24% of their mean size), and by 21% in the changes between them, which met our mark. The first figure is 42% in RPBE, 52% in BEEF-vdW and 23% in r²SCAN+rVV10. For the face's state against the deepest, beside the enthalpy of segregation, in 15 cases (C, S, Si and H), rev-vdW-DF2 was off by a mean 0.29 eV (23% of their mean size), and by 56% in the changes between them, which missed our mark. The first figure is 25% in RPBE, 25% in BEEF-vdW and 30% in r²SCAN+rVV10. Those on a lattice site were off by 0.70 eV (50%) and 0.75 eV (79%), against measurements that we had marked beforehand as weak.", "For the barriers against measured ones, most of which are of diffusion in the bulk and were set beside the inner hop's, in 15 cases (C, H, N and O), rev-vdW-DF2 was off by a mean 0.24 eV (18% of their mean size), and by 34% in the changes between them, which missed our mark. The first figure is 17% in RPBE, 19% in BEEF-vdW and 19% in r²SCAN+rVV10.", "In random samples, the differences between a case's states and tops moved by a mean 0.01 eV (1% of their mean size) and at most 0.10 eV, in 174 cases, with two more k-points each way in rev-vdW-DF2. Lone atoms' formation energies then moved by a mean 0.01 eV (1% of their mean size) and at most 0.14 eV, in 171 cases. The Bader charges' grid wasn't tested.", "Our DFT code, a second code with its own datasets, differed on the energies between states and tops by a mean 0.02 eV (1% of their mean size) and at most 0.14 eV, in 122 cases, and in r²SCAN+rVV10 by a mean 0.02 eV (1% of their mean size) and at most 0.15 eV, in 122 cases. It didn't repeat the formation energies.", "On lattice sites, a larger slab moved those differences in rev-vdW-DF2 by a mean 0.11 eV (13% of their mean size) and at most 0.53 eV, in 18 cases, and the formation energies by a mean 0.09 eV (5% of their mean size) and at most 0.59 eV, in 20 cases.", "Between the atoms, a larger slab moved those differences in rev-vdW-DF2 by a mean 0.08 eV (4% of their mean size) and at most 0.37 eV, in 9 cases, and the formation energies by a mean 0.05 eV (4% of their mean size) and at most 0.20 eV, in 9 cases.", "With three times the starts, on the same potential, 1 of 119 states and 1 of 15 tops were new or over 0.05 eV lower."], "states": {"on the face": {"formation_energy_eV": {"from": "NH3 less 3/2 H2, in the gas", "rev-vdW-DF2": 0.31, "RPBE": 0.74, "BEEF-vdW": 0.62, "r²SCAN+rVV10": 0.85, "range": "0.54 eV, 86% of their mean size", "signs": "agree"}, "in_rev-vdW-DF2": {"depth_Å": -1.21, "height_over_the_clean_face's_outermost_atoms_Å": 1.01, "nearest_neighbours_Å": {"Co": [1.76, 1.76, 1.76]}, "bader_charge_e": -0.8, "largest_move_of_a_film_atom_Å": 0.08, "strain_energy_of_the_film_without_its_guests_on_the_structures_mesh_eV": 0.12, "change_of_the_cell's_moment_μB": -2.0, "wavenumbers_cm-1": "485 488 553", "it_and_its_neighbours_Å": "N 0.00 0.00 1.01; Co 0.00 1.48 0.06; Co 1.28 -0.74 0.06; Co -1.28 -0.74 0.06"}}, "shallow": {"formation_energy_eV": {"from": "NH3 less 3/2 H2, in the gas", "rev-vdW-DF2": 1.31, "RPBE": 1.88, "BEEF-vdW": 1.74, "r²SCAN+rVV10": 1.81, "range": "0.57 eV, 34% of their mean size", "signs": "agree"}, "energy_over_that_on_the_face_eV": {"rev-vdW-DF2": 1.0, "RPBE": 1.13, "BEEF-vdW": 1.12, "r²SCAN+rVV10": 0.96, "range": "0.17 eV, 16% of their mean size", "signs": "agree"}, "in_rev-vdW-DF2": {"depth_Å": 0.59, "height_over_the_clean_face's_outermost_atoms_Å": -0.77, "nearest_neighbours_Å": {"Co": [1.81, 1.81, 1.81, 1.9, 1.9, 1.9]}, "bader_charge_e": -1.07, "largest_move_of_a_film_atom_Å": 0.19, "strain_energy_of_the_film_without_its_guests_on_the_structures_mesh_eV": 0.59, "change_of_the_cell's_moment_μB": -2.0, "wavenumbers_cm-1": "501 548 552", "it_and_its_neighbours_Å": "N 0.00 0.00 -0.77; Co -1.36 0.79 0.12; Co 1.36 0.79 0.12; Co 0.00 -1.57 0.12; Co 0.00 1.48 -1.96; Co -1.28 -0.74 -1.96; Co 1.28 -0.74 -1.96"}}, "deep": {"formation_energy_eV": {"from": "NH3 less 3/2 H2, in the gas", "rev-vdW-DF2": 1.29, "RPBE": 1.84, "BEEF-vdW": 1.72, "r²SCAN+rVV10": 1.66, "range": "0.55 eV, 34% of their mean size", "signs": "agree"}, "energy_over_that_on_the_face_eV": {"rev-vdW-DF2": 0.99, "RPBE": 1.1, "BEEF-vdW": 1.09, "r²SCAN+rVV10": 0.82, "range": "0.28 eV, 28% of their mean size", "signs": "agree"}, "in_rev-vdW-DF2": {"depth_Å": 2.75, "height_over_the_clean_face's_outermost_atoms_Å": -2.91, "nearest_neighbours_Å": {"Co": [1.84, 1.84, 1.84, 1.85, 1.85, 1.85]}, "bader_charge_e": -1.06, "largest_move_of_a_film_atom_Å": 0.13, "strain_energy_of_the_film_without_its_guests_on_the_structures_mesh_eV": 0.42, "change_of_the_cell's_moment_μB": -1.6, "wavenumbers_cm-1": "572 574 576", "it_and_its_neighbours_Å": "N 0.00 0.00 -2.91; Co 0.00 -1.50 -3.98; Co -1.30 0.75 -3.98; Co 1.30 0.75 -3.98; Co -1.31 -0.75 -1.84; Co 1.31 -0.75 -1.84; Co 0.00 1.51 -1.84"}}}, "barriers": {"rates": "By transition-state theory for one atom, at kT/h over the highest in free energy of the top and the two states, with no tunnelling or count of equivalent paths. Only that atom vibrates, harmonically and as in rev-vdW-DF2, with modes under 50 cm⁻¹ raised to that. At a top it has the two modes across its own motion.", "°C": [200, 300, 400], "from the face to the shallow state": {"route": "PET-MAD's route has 1 saddle.", "inward": {"barrier_eV": {"rev-vdW-DF2": 1.53, "RPBE": 1.52, "BEEF-vdW": 1.54, "r²SCAN+rVV10": 1.65, "range": "0.13 eV, 8% of their mean size"}, "rev-vdW-DF2_zero_point_change_to_the_top_eV": 0.0, "rev-vdW-DF2_prefactor_at_300_°C_per_s": "6.3e+12", "log10_rate_constant_per_s": {"rev-vdW-DF2": [-3.5, -0.6, 1.4], "RPBE": [-3.3, -0.5, 1.5], "BEEF-vdW": [-3.5, -0.7, 1.3], "r²SCAN+rVV10": [-4.7, -1.6, 0.5], "range": [1.4, 1.1, 1.0]}}, "outward": {"barrier_eV": {"rev-vdW-DF2": 0.53, "RPBE": 0.38, "BEEF-vdW": 0.41, "r²SCAN+rVV10": 0.69, "range": "0.31 eV, 62% of their mean size"}, "rev-vdW-DF2_zero_point_change_to_the_top_eV": -0.01, "rev-vdW-DF2_prefactor_at_300_°C_per_s": "6.8e+12", "log10_rate_constant_per_s": {"rev-vdW-DF2": [7.3, 8.2, 8.9], "RPBE": [8.8, 9.5, 10.1], "BEEF-vdW": [8.5, 9.3, 9.8], "r²SCAN+rVV10": [5.6, 6.9, 7.8], "range": [3.2, 2.6, 2.3]}}, "top_in_rev-vdW-DF2": {"depth_Å": -0.21, "height_over_the_clean_face's_outermost_atoms_Å": -0.06, "nearest_neighbours_Å": {"Co": [1.7, 1.7, 1.7]}, "bader_charge_e": -0.95, "largest_move_of_a_film_atom_Å": 0.28, "strain_energy_of_the_film_without_its_guests_on_the_structures_mesh_eV": 1.02, "change_of_the_cell's_moment_μB": -2.6, "wavenumbers_cm-1": "729 731", "it_and_its_neighbours_Å": "N 0.00 0.00 -0.06; Co -1.47 0.85 0.09; Co 0.00 -1.70 0.09; Co 1.47 0.85 0.09"}, "minima_on_its_two_sides_in_rev-vdW-DF2": {"outer": {"is": "on the face", "depth_Å": -1.26, "eV_against_the_top_on_the_structures_mesh": -1.32}, "inner": {"is": "shallow", "depth_Å": 0.58, "eV_against_the_top_on_the_structures_mesh": -0.56}}}, "from the shallow state to the deep state": {"route": "PET-MAD's route has 3 saddles, of which DFT tried the highest 2.", "inward": {"barrier_eV": {"rev-vdW-DF2": 1.47, "RPBE": 1.35, "BEEF-vdW": 1.4, "r²SCAN+rVV10": 1.6, "range": "0.25 eV, 17% of their mean size"}, "rev-vdW-DF2_zero_point_change_to_the_top_eV": -0.01, "rev-vdW-DF2_prefactor_at_300_°C_per_s": "6.6e+12", "log10_rate_constant_per_s": {"rev-vdW-DF2": [-2.8, -0.1, 1.8], "RPBE": [-1.5, 1.0, 2.8], "BEEF-vdW": [-2.1, 0.5, 2.4], "r²SCAN+rVV10": [-4.2, -1.2, 0.9], "range": [2.7, 2.2, 1.9]}}, "outward": {"barrier_eV": {"rev-vdW-DF2": 1.49, "RPBE": 1.39, "BEEF-vdW": 1.43, "r²SCAN+rVV10": 1.74, "range": "0.35 eV, 23% of their mean size"}, "rev-vdW-DF2_zero_point_change_to_the_top_eV": -0.01, "rev-vdW-DF2_prefactor_at_300_°C_per_s": "7.4e+12", "log10_rate_constant_per_s": {"rev-vdW-DF2": [-2.9, -0.1, 1.8], "RPBE": [-1.8, 0.8, 2.6], "BEEF-vdW": [-2.3, 0.4, 2.2], "r²SCAN+rVV10": [-5.6, -2.3, -0.1], "range": [3.8, 3.1, 2.7]}}, "top_in_rev-vdW-DF2": {"depth_Å": 1.76, "height_over_the_clean_face's_outermost_atoms_Å": -1.85, "nearest_neighbours_Å": {"Co": [1.71, 1.71, 1.71, 1.81, 2.02]}, "bader_charge_e": -0.92, "largest_move_of_a_film_atom_Å": 0.28, "strain_energy_of_the_film_without_its_guests_on_the_structures_mesh_eV": 1.32, "change_of_the_cell's_moment_μB": -3.0, "wavenumbers_cm-1": "752 753", "it_and_its_neighbours_Å": "N 0.00 0.00 -1.85; Co -1.47 0.85 -1.98; Co 0.00 -1.70 -1.98; Co 1.48 0.85 -1.98; Co 0.00 0.00 -0.04; Co 0.00 0.00 -3.88"}, "minima_on_its_two_sides_in_rev-vdW-DF2": {"outer": {"is": "shallow", "depth_Å": 1.44, "eV_against_the_top_on_the_structures_mesh": -0.72}, "inner": {"is": "deep", "depth_Å": 2.59, "eV_against_the_top_on_the_structures_mesh": -0.27}}}}, "run_times": ["rev-vdW-DF2 single points on a crystal at several volumes in VASP (2 atoms): 432 s on 16 vCPUs (AMD EPYC).", "RPBE single points on a crystal at several volumes in VASP (2 atoms): 76 s on 16 vCPUs (AMD EPYC).", "BEEF-vdW single points on a crystal at several volumes in VASP (2 atoms): 399 s on 16 vCPUs (AMD EPYC).", "r²SCAN+rVV10 single points on a crystal at several volumes in VASP (2 atoms): 214 s on 16 vCPUs (AMD EPYC).", "a search with the learned potential PET-MAD, 6 runs (54 to 55 atoms): 3 to 538 s each on 16 vCPUs (AMD EPYC, Intel Xeon).", "rev-vdW-DF2 relaxation of a slab in VASP, with the learned potential PET-MAD choosing the steps, 9 runs (54 to 55 atoms): 1,580 to 3,243 s each on 16 vCPUs (AMD EPYC, Intel Xeon).", "rev-vdW-DF2 single point on a slab in VASP, with Bader's charges by critic2, 6 runs (54 to 55 atoms): 1,675 to 3,737 s each on 16 vCPUs (AMD EPYC, Intel Xeon).", "RPBE, BEEF-vdW and r²SCAN+rVV10 single points on a slab in VASP, 6 runs (54 to 55 atoms): 5,419 to 11,995 s each on 16 vCPUs (AMD EPYC, Intel Xeon).", "rev-vdW-DF2 test for spin, force constants of a guest, and single point without it in VASP, 5 runs (55 atoms): 2,386 to 4,853 s each on 16 vCPUs (AMD EPYC, Intel Xeon).", "rev-vdW-DF2 search for a saddle in VASP, with the learned potential PET-MAD choosing the steps, 3 runs (55 atoms): 4,021 to 6,927 s each on 16 vCPUs (AMD EPYC, Intel Xeon).", "rev-vdW-DF2 relaxations from a saddle's two sides in VASP, with the learned potential PET-MAD choosing the steps, 2 runs (55 atoms): 5,962 to 8,358 s each on 16 vCPUs (AMD EPYC).", "rev-vdW-DF2 band between two minima in VASP, with the learned potential PET-MAD choosing the steps (55 atoms): 10,470 s on 32 vCPUs (Intel Xeon).", "rev-vdW-DF2 relaxation of a molecule, and its single points in four functionals, in VASP, 2 runs (2 to 4 atoms): 132 to 197 s each on 16 vCPUs (AMD EPYC, Intel Xeon)."]}